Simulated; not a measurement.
{"formula": "ZnO", "space_group": "F-43m", "property": "point defect", "of": {"defect": "interstitial Li"}, "method": {"name": "HSE06 supercell at one k-point, with the atoms held where r²SCAN left them after a search in PBEsol, and corrected for its size", "program": "VASP 6.6.1, with our DFT code for the band gap and the permittivities, and pydefect 0.10.1 for the correction", "known_error": "This sort of defect wasn't checked systematically, but donors' levels deeper than 0.1 eV were 0.3 eV from measured ones on average, and anion vacancies' 0.5 eV."}, "notes": ["Charges from +1 to −1 were calculated, in a supercell of 54 atoms whose images lie 9.7 Å apart. There, at one mean-value k-point, away from Γ, VASP relaxed eight defect structures with PBEsol, and then, with r²SCAN, the best at each charge that the defect held. A relaxation stops, often at its first step in the second functional, once it is predicted to gain under 4 meV more in the first or 8 meV in the second, and that gain is counted. One that runs out of steps may have up to 50 meV left. The size correction (after Kumagai and Oba) uses a static permittivity of 9.3.", "Only the nearest neighbours are listed, so longer bonds may be left out.", "The remaining notes are on the crystal's structure and ground state.", "A real form can lie above another if it is made at high pressure or temperature. DFT can also misrank two forms, as r²SCAN puts rutile above anatase, and hcp Co above bcc.", "The gap of an oxide of Zn, Cd, In or tetravalent Sn in r²SCAN is often half the real one."], "caution": "Some of these results are doubtful; see the notes after them.", "values": {"host_band_gap_eV": 2.4, "stable_charges": [1, 0], "transition_levels": [{"charges": "+1/0", "above_valence_band_eV": 2.37, "below_conduction_band_eV": 0.03, "kind": "shallow donor"}]}, "measured": ["Measured on ZnO (P63mc): defect level below the conduction band 0.05 eV (for Li, donor, interstitial)."], "structure": {"cell": {"a": 4.553}, "sites": [["Zn", "4a", 0, 0, 0], ["O", "4c", 0.25, 0.25, 0.25]], "relaxed_in": "r²SCAN", "starting_structure": "a calculated one from the Materials Project"}, "ground_state": {"method": "r²SCAN", "program": "our DFT code", "energy_above_hull_meV_per_atom": 9, "magnetic_order": "none"}, "notes_on_the_results": {"notes": ["VASP then ran HSE06 on two of the defect's structures and on the perfect cell, with the atoms held. Those are the states that were stable in r²SCAN or might become so, and the hybrid hasn't tested any other charge. The valence-band top is the perfect cell's highest level, moved by r²SCAN's step from its k-point to the true top, and the gap of 2.4 eV is HSE06's by our DFT code.", "As the Fermi level rises through the gap, the defect's charge goes from +1 to 0. (+1/0) is shallow: no deeper state of its electron was found, and a hydrogen-like model with a calculated band mass of 0.19 free-electron masses binds it by roughly 0.031 eV. No negative state was found to be stable in the gap.", "Counting from the valence-band top, the study from r²SCAN's energies, in the same gap, has (+1/0) shallow, about 0.031 eV from the conduction-band bottom by a hydrogen-like model.", "At a charge of +1, it has 4 O at 1.90 Å.", "In HSE06 some of the charge is in a band at a charge of 0, so that state is left out.", "These further numbers aren't settled. A state at a charge of 0 isn't counted, since some of the charge is in a band. If it is counted, then by HSE06's own states, at +1 and 0, (+1/0) lies 0.75 eV inside the conduction band. The energy of so spread an electron depends on the cell. At its one k-point, the perfect crystal's lowest empty level lies 1.24 eV above the conduction-band bottom, and the electron gains up to 0.21 eV by exchange with itself.", "A shallow level's depth isn't the hybrid's own, since the model takes its mass and permittivity from the study in r²SCAN. HSE06 often makes so wide a gap too narrow, by a few tenths of an eV or, in the widest, by over 2 eV, so levels may lie further from one edge or both than is given, and one just inside the true gap may be missed.", "The remaining notes are on the crystal's structure and ground state.", "The crystal lies 9 meV per atom above another structure of this formula, a measured one (COD 2300450) in space group P6_3mc."]}, "run_times": {"this_property": ["Our DFT code, r²SCAN single point (2 atoms, 7×7×7 k-mesh): 4 s on 4 vCPUs (AMD EPYC).", "Our DFT code, HSE06 single point (2 atoms, 9×9×9 k-mesh): 6 s on 16 vCPUs (AMD EPYC).", "Our DFT code, r²SCAN single point with band energies (2 atoms, 9×9×9 k-mesh, bands at 4 k-points): 6 s on 4 vCPUs (Intel Xeon).", "Our DFT code, r²SCAN DFPT Γ-point phonons, permittivity and Born charges with their ground state (2 atoms, 10×10×10 k-mesh, further k-points of its own for the field's response): 13 s on 4 vCPUs (AMD EPYC).", "pydefect, finite-size charge corrections, 9 runs: 2 to 3 s each on 4 vCPUs (AMD EPYC), summing to 19 s.", "Its runs, timed or not, include those on the perfect crystal, and the semilocal search for the defect's structures."]}}